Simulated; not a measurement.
{"formula": "TmCuAs2", "space_group": "P4/nmm", "property": "Seebeck coefficient against doping and temperature", "of": {"carriers": "electrons"}, "method": {"name": "Boltzmann equation at a constant relaxation time, on r²SCAN's bands with spin–orbit coupling", "program": "VASP 6.6.1 and BoltzTraP2 26.3.1", "known_error": "In our tests on six undoped semimetals at 300 K, it had the wrong sign in four, and missed the measured coefficients by 9 to 177 μV/K. In later tests with our DFT code on ScAs and WSi₂, whose bands overlap by over 1 eV, it had the right signs, and missed their small coefficients by up to 7 μV/K. Our only test on a doped crystal whose bands overlap by over 0.1 eV in r²SCAN was Cu₃SbSe₄, which is really a semiconductor, and there it missed measured coefficients by up to 340 μV/K."}, "notes": ["The bands are VASP's, with its own PAW files, since our DFT code can't give spin–orbit coupling with the PAW files that we made to hold 4f in the core. So their gap without the coupling can differ from the ground state's.", "Each mass is that of one parabolic band with as many electrons and the same conductivity or Seebeck coefficient. Those are of the electrons alone, and count the undoped crystal's own among them. The Seebeck mass is null where no such band was found.", "While one sign of carrier conducts, the coefficient depends on how the relaxation time changes with energy, and not on its length. The second set of values has scattering in proportion to the density of states, which in doped crystals missed measurements by more, nearly always falling short, and sometimes had the wrong sign. Among undoped semimetals it had the measured sign in CoSi, NbP, NbAs, TaAs and ScAs, but on r²SCAN's bands not in Fe₂VAl.", "Doping only moves the Fermi level in the static crystal's bands, which is crude at 10²¹ per cm³. Phonon drag and polarons are left out, and whether the crystal can be so doped or so heated isn't calculated.", "The remaining notes are on the crystal's structure and ground state.", "Tm is calculated as trivalent, with its 4f electrons held in the core, so their moment and levels are left out. Its PAW file is pslibrary's, regenerated with an added f projector that was set by agreement with VASP."], "caution": "Some of these results are doubtful; see the notes after them.", "structure": {"origin_choice": 2, "cell": {"a": 3.846, "c": 9.772}, "sites": [["Tm", "2c", 0.25, 0.25, 0.2651], ["Cu", "2a", 0.75, 0.25, 0], ["As", "2b", 0.75, 0.25, 0.5], ["As", "2c", 0.25, 0.25, 0.838]], "relaxed_in": "r²SCAN", "starting_structure": "a measured one from the Crystallography Open Database"}, "values": {"seebeck_coefficient_microvolt_per_K": null}, "ground_state": {"method": "r²SCAN", "program": "our DFT code", "energy_above_hull_meV_per_atom": 0, "magnetic_order_without_4f_moments": "none"}, "notes_on_the_results": {"notes": ["The interpolation misses further points by about 28 meV, which is more than our check allows. So the figures are only a guide, and aren't counted as this crystal's values.", "The undoped crystal's own electrons and holes change the coefficient by 10 μV/K or more up to 10²¹ per cm³ at 300 K, up to 10²¹ at 600 K and up to 10²¹ at 900 K, and the second set's often at heavier doping and lower temperature too. Those values hang on the overlap, and on giving electrons and holes the same relaxation time. r²SCAN can close a real gap.", "The bands have an overlap of 1.16 eV, against an overlap of 0.96 eV without spin–orbit coupling. A narrow gap or an overlap can change much with the method, and these results with it. The 4f electrons of Tm are held in the core. That leaves out their moments, which would scatter the carriers, and their levels, which may lie in the gap and trap them.", "Within 0.3 eV of their bottom, the conduction bands have minima at a point near k = (0.47, 0, 0) (4 valleys), at X (2 valleys, in one spin–orbit branch, 0.17 eV higher), at a point near k = (0.29, 0.11, 0.47) (8 valleys, 0.23 eV higher), at a point near k = (0.2, 0.19, 0.5) (4 valleys, 0.25 eV higher) and further off at other points. Here k is in the reciprocal axes of the conventional cell. Valleys with a barrier of under 15 meV between them count as one. Where the coupling parts the spins, a valley that is named for a point may lie beside it.", "BoltzTraP2 interpolated the bands from 679 k-points that symmetry leaves distinct, and misses further points in and around the overlap by about 28 meV.", "If the real crystal has a gap, even HSE06 may leave it too narrow or closed, since the structure was relaxed without one, which can move the bonds that set it.", "The undoped values hang on the overlap, and the coefficient above all on the assumption that electrons and holes have the same relaxation time.", "The values without an axis are for grains of all orientations side by side. It can conduct under 5% as well along c as it does at best, so the coefficient there is of little use, and a few carriers of the other sign can set it.", "The highest power factor is sought among the dopings of 10¹⁷ to 10²¹ per cm³ that give the coefficient the carriers' own sign, and leave the Fermi level within 0.5 eV of the overlap. At 300, 600 and 900 K it is still rising at one of those limits. At 300, 600 and 900 K its coefficient is under 100 μV/K in size, so the carriers' own conduction of heat would leave a poor thermoelectric."]}, "run_times": {"this_property": ["VASP, r²SCAN single point, 2 runs (8 atoms): 30 s (32 k-points, light settings) and 96 s (300 k-points) on 4 vCPUs (AMD EPYC).", "VASP, r²SCAN single point with band energies (8 atoms, 294 k-points, bands at 102 k-points): 2.7 min on 16 vCPUs (AMD EPYC).", "VASP, r²SCAN+SOC single point with band energies, 4 runs (8 atoms, 384 k-points): from 15 min (bands at 40 k-points) to 86 min (bands at 264 k-points) on 16 vCPUs, summing to 2.9 h.", "BoltzTraP2, band interpolation and Boltzmann transport (8 atoms, 20 bands, 679 irreducible k-points): 21 s on 4 vCPUs (AMD EPYC).", "BoltzTraP2, band interpolation and search for valleys (8 atoms, 20 bands, 679 irreducible k-points): 18 s on 4 vCPUs (AMD EPYC).", "Together these used 47 vCPU-hours."]}}